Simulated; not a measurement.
{"formula": "PtGeBi", "space_group": "P2_13", "property": "relaxed structure and formation energy", "method": {"name": "r²SCAN", "program": "dft", "known_error": "On compounds other than oxides and halides in our tests, it missed measured formation enthalpies by 0.06 eV per atom and volumes by 1.6% on average. Its competing phases and elements may have used any of our builds. Put on one zero, their energies agreed within 0.13 meV per atom in nine of ten, but about one magnetic run in fifty ended in another state."}, "notes": ["A learned potential took the relaxation's first steps, and DFT finished it. No distortion of lower symmetry was looked for, except any that an order of spins or orbitals brings, so the crystal may be unstable against one.", "The values with spin–orbit coupling rest on a further run, with no atom moved. All the others leave it out. In our tests on four compounds of Pb, formation energies lay 0.12 eV per atom below measured enthalpies on average without the coupling, and 0.03 below with it.", "The hull is built from a list of measured and predicted phases of these elements, in the same method. Most of those were relaxed by a learned potential and then loosely by DFT, which in a few left the potential's cell as it was.", "In our tests the cohesive energies of 22 transition metals missed by 0.4 eV per atom on average, and a compound carries its elements' errors in proportion.", "Without spin–orbit coupling, which lowers free atoms of Tl, Pb, Bi and Po, the cohesive energy is too high.", "The states at the Fermi level are averaged over about 0.1 eV.", "The formation energy is relative to fcc Pt, diamond Ge and rhombohedral Bi."], "structure": {"cell": {"a": 6.401}, "sites": [["Pt", "4a", 0.028, 0.028, 0.028], ["Ge", "4a", 0.6238, 0.6238, 0.6238], ["Bi", "4a", 0.3708, 0.3708, 0.3708]], "relaxed_in": "r²SCAN", "before_relaxation": {"source": "a calculated one from the Alexandria database", "space_group": "P2_13", "cell": {"a": 6.46}, "sites": [["Pt", "4a", 0.031, 0.031, 0.031], ["Ge", "4a", 0.6228, 0.6228, 0.6228], ["Bi", "4a", 0.367, 0.367, 0.367]]}}, "values": {"formation_energy_eV_per_atom": -0.243, "energy_above_hull_meV_per_atom": 86, "cohesive_energy_eV_per_atom": 4.19, "band_gap_eV": 0.0, "states_at_fermi_level_per_eV_per_atom": 0.43, "unenhanced_sommerfeld_coefficient_mJ_per_K2_per_mol_of_atoms": 1.02, "density_g_per_cm3": 12.07, "volume_Å3_per_atom": 21.86, "magnetic_order": "none", "formation_energy_with_spin_orbit_eV_per_atom": -0.209, "band_gap_with_spin_orbit_eV": 0.0, "states_at_fermi_level_with_spin_orbit_per_eV_per_atom": 0.52, "dimensions_of_bonding": 3, "is_polar": false, "nearest_neighbours_Å": {"Pt–Ge": 2.51, "Ge–Bi": 2.81}, "neighbours": {"Pt": "3 Ge at 2.51 Å and 3 Bi at 2.82 Å", "Ge": "3 Pt at 2.51 Å and 1 Bi at 2.81 Å", "Bi": "1 Ge at 2.81 Å and 3 Pt at 2.82 Å"}, "shortest_distances_of_other_pairs_Å": {"Ge–Ge": 3.92, "Bi–Bi": 3.92}, "lowest_mixture_of_other_formulas": [{"formula": "Pt2Ge3", "space_group": "Pnma", "share_of_atoms": 0.556, "formation_energy_eV_per_atom": -0.408, "structure_is_from": "the Materials Project"}, {"formula": "PtBi2", "space_group": "Pbca", "share_of_atoms": 0.333, "formation_energy_eV_per_atom": -0.276, "structure_is_from": "the Materials Project"}, {"formula": "Bi", "share_of_atoms": 0.111}], "energy_above_that_mixture_meV_per_atom": 75}, "notes_on_the_results": {"notes": ["The crystal lies 86 meV per atom above another structure of this formula, one built by analogy with a form of PtSiTe, in space group Pbca. That structure has a formation energy of −0.329 eV per atom and 21.7 Å³ per atom, and is listed with 24 atoms in its primitive cell. On its own mesh of k-points, that structure's gap is zero in r²SCAN.", "No lower state came from starting with parallel or opposed spins."]}, "run_times": {"relaxation_and_ground_state": ["The learned potential PET-MAD, first guess at the structure, which DFT may not use (12 atoms): 11 s on 4 vCPUs (AMD EPYC).", "r²SCAN single point, 6 runs (12 atoms): from 12 s (32 k-points, spin-polarised) to 27 s (432 k-points) on 4 vCPUs (Intel Xeon), summing to 2.0 min.", "r²SCAN single point, 5 runs (spin-polarised, light settings): from 18 s (12 atoms, 128 k-points) to 55 s (24 atoms, 64 k-points) on 16 vCPUs (Intel Xeon), summing to 3.0 min.", "r²SCAN relaxation (12 atoms, 128 k-points, 5 steps): 29 s on 4 vCPUs (Intel Xeon).", "r²SCAN single point with band energies (12 atoms, 250 k-points, bands at 60 k-points): 20 s on 16 vCPUs (Intel Xeon).", "r²SCAN single point with density of states (12 atoms, 5×5×5 k-mesh, 10×10×10 k-mesh for the density of states): 16 s on 16 vCPUs (Intel Xeon).", "r²SCAN+SOC single point with density of states (12 atoms, 5×5×5 k-mesh, 10×10×10 k-mesh for the density of states): 57 s on 16 vCPUs (Intel Xeon).", "Together these used 84 vCPU-minutes."]}}